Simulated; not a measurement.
{"formula": "K2Zr(PO4)2", "space_group": "P-3", "property": "effective masses", "method": {"name": "r²SCAN without spin–orbit coupling or phonons, as the bare bands' conductivity masses, averaged over each edge's carriers at 300 K", "program": "The DFT code and BoltzTraP2 26.3.1"}, "notes": ["A carrier's mass is the harmonic mean over directions.", "The distance to the next band is the least at one k-point, among the states within 0.1 eV of the edge.", "Values are capped at 50 mₑ. A heavier mass is only rough, and the interpolation's noise can make it far too light.", "Coordinates of k are in the reciprocal axes of the conventional cell.", "The remaining notes are on the crystal's structure and ground state.", "The gap in r²SCAN is typically 20 to 30% too narrow, by our tests."], "caution": "Some of these results are doubtful; see the notes after them.", "structure": {"cell": {"a": 5.177, "c": 9.034}, "sites": [["K", "2d", "1/3", "2/3", 0.3491], ["Zr", "1a", 0, 0, 0], ["P", "2d", "1/3", "2/3", 0.8058], ["O", "2d", "1/3", "2/3", 0.6386], ["O", "6g", 0.0873, 0.3614, 0.8652]], "relaxed_in": "r²SCAN", "starting_structure": "a calculated one from the Materials Project"}, "values": {"electron_mass_mₑ": 7.1, "electron_masses_by_direction_mₑ": {"in the ab plane": 4.8, "along c": "over 50"}, "electron_density_of_states_mass_mₑ": 16, "effective_density_of_conduction_states_at_300_K_per_cm3": 1.5e+21, "conduction_bottom_at": "L", "distance_to_the_next_conduction_band_eV": 0.01, "hole_mass_mₑ": 11, "hole_masses_by_direction_mₑ": {"in the ab plane": 10, "along c": 12}, "hole_density_of_states_mass_mₑ": 20, "effective_density_of_valence_states_at_300_K_per_cm3": 2.3e+21, "valence_top_at": "near k = (0.14, −0.07, 0.33)", "distance_to_the_next_valence_band_eV": 0.0}, "ground_state": {"method": "r²SCAN", "program": "dft", "energy_above_hull_meV_per_atom": 0, "magnetic_order": "none"}, "notes_on_the_results": {"notes": ["Electrons, whose edge lies at L: 4.75 mₑ in the ab plane and 1200 along c, with a harmonic mean of 7.11. Their density-of-states mass, with all bands and valleys, is 15.6 mₑ. At the edge's own wavevector, the next band lies 0.23 eV higher. Among the states within 0.1 eV of the edge, that vertical distance falls to about 0.01 eV.", "The valence band comes within 0.02 eV of its top at A too."], "on_the_method": {"known_error": "We have no test on bands as narrow as its electrons' and holes', whose masses depend strongly on the functional, and whose real carriers often hop as small polarons."}}, "run_times": {"this_property": ["r²SCAN single point with band energies, 2 runs (13 atoms, 48 k-points): 9 s (bands at 1 k-point) and 15 s (bands at 52 k-points) on 4 vCPUs (Intel Xeon).", "r²SCAN single point with band energies, 4 runs (13 atoms, 48 k-points): from 7 s (bands at 119 k-points) to 41 s (bands at 320 k-points) on 16 vCPUs, summing to 69 s.", "BoltzTraP2, band interpolation and Boltzmann transport (13 atoms, 8 bands, 429 irreducible k-points): 11 s on 4 vCPUs (Intel Xeon).", "Together these used 21 vCPU-minutes."]}}